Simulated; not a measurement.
{"formula": "C21H17AsO", "space_group": "P2_1", "property": "refractive index and optical absorption", "method": {"name": "r²SCAN+rVV10 by independent particles, moved to HSE06's gap, without excitons, local fields, phonons or spin–orbit coupling", "program": "dft", "known_error": "In our tests on three crystals of molecules or rare-gas atoms the refractive index was 6 to 9% too high, partly because their relaxed cells are denser than the measured ones."}, "notes": ["Local fields, which are strong in a molecule or a molecular ion, would lower the index most along its bonds, and can halve the birefringence, though they hardly changed a carbonate's.", "The onsets rest on HSE06's gap, which is too narrow in such crystals, and leave out excitons, which lower a real edge and so take back much of that error, or reverse it. In our two tests, that gap lay 0.3 and 0.4 eV above the measured edge of absorption.", "Coordinates of k are in the reciprocal axes of the conventional cell.", "The remaining notes are on the crystal's structure and ground state.", "In a crystal of molecules, the gap in r²SCAN+rVV10 was typically 35 to 45% narrower than by G₀W₀ in our tests."], "structure": {"cell": {"a": 11.534, "b": 6.022, "c": 12.568, "beta": 115.12}, "sites": [["C", "2a", 0.0017, -0.0068, 0.2779], ["C", "2a", 0.0125, 0.3573, 0.3616], ["C", "2a", 0.0596, 0.201, 0.3082], ["C", "2a", 0.0925, 0.8067, 0.6155], ["C", "2a", 0.1035, 0.4428, 0.6999], ["C", "2a", 0.1267, 0.1794, 0.0312], ["C", "2a", 0.1302, 0.0422, 0.943], ["C", "2a", 0.1504, 0.5996, 0.6466], ["C", "2a", 0.1908, 0.1137, 0.1476], ["C", "2a", 0.1992, 0.8441, 0.9712], ["C", "2a", 0.2611, 0.9133, 0.1772], ["C", "2a", 0.265, 0.779, 0.0878], ["C", "2a", 0.3118, 0.0175, 0.3757], ["C", "2a", 0.3244, 0.8658, 0.3017], ["C", "2a", 0.3453, 0.1779, 0.5692], ["C", "2a", 0.3579, 1, 0.5023], ["C", "2a", 0.3824, 0.1589, 0.6887], ["C", "2a", 0.4134, 0.8041, 0.5628], ["C", "2a", 0.434, 0.9598, 0.7463], ["C", "2a", 0.4521, 0.7832, 0.683], ["C", "2a", 0.4934, 0.2472, 0.0782], ["H", "2a", 0.0401, 0.8712, 0.2378], ["H", "2a", 0.0582, 0.5188, 0.3863], ["H", "2a", 0.0737, 0.3345, 0.0082], ["H", "2a", 0.0787, 0.0887, 0.8516], ["H", "2a", 0.1283, 0.9278, 0.5728], ["H", "2a", 0.1485, 0.2807, 0.723], ["H", "2a", 0.2008, 0.7403, 0.9014], ["H", "2a", 0.2315, 0.5608, 0.6281], ["H", "2a", 0.3192, 0.6253, 0.1099], ["H", "2a", 0.3052, 0.3337, 0.5259], ["H", "2a", 0.3778, 0.7123, 0.3314], ["H", "2a", 0.3712, 0.2957, 0.7397], ["H", "2a", 0.4015, 0.1981, 0.0771], ["H", "2a", 0.4264, 0.6635, 0.5151], ["H", "2a", 0.4828, 0.2722, 0.989], ["H", "2a", 0.4354, 0.6168, 0.8803], ["H", "2a", 0.5051, 0.129, 0.2742], ["As", "2a", 0.2147, 0.2766, 0.2885], ["O", "2a", 0.4629, 0.9531, 0.8624]], "relaxed_in": "r²SCAN+rVV10", "starting_structure": "a measured one from the Crystallography Open Database"}, "values": {"refractive_index_at_long_wavelengths": 1.92, "electronic_permittivity": 3.7, "refractive_index_at_589_nm": 2.04, "refractive_index_at_589_nm_by_polarisation": {"at 14° from a": 1.78, "along b": 1.94, "at 12° from c": 2.37}, "birefringence_at_long_wavelengths": 0.409, "birefringence_at_589_nm": 0.592, "abbe_number": 7.9, "onset_of_direct_absorption_at_1_per_μm_eV": 3.27, "onset_above_band_gap_eV": 0.04, "onset_of_direct_absorption_at_10_per_μm_eV": 3.27, "direct_absorption_at_589_nm_per_μm": 0, "efficiency_of_an_ideal_solar_cell_0.5_μm_thick_by_direct_absorption_percent": 2.0}, "ground_state": {"method": "r²SCAN+rVV10", "program": "dft", "energy_above_hull_meV_per_atom": 202, "magnetic_order": "none"}, "notes_on_the_results": {"notes": ["Every transition is moved up by 0.63 eV, which makes the least direct gap 3.27 eV, as in HSE06. The band gap in HSE06 is 3.23 eV, and without phonons nothing is absorbed between the two.", "The transition across r²SCAN+rVV10's least direct gap, at a point near k = (0.3, 0.46, −0.48), is allowed: its Kane energy 2|p|²/m is 1.56 eV, as a mean over polarisations. Several states lie at each end, and the Kane energy is summed over those at one end.", "Some polarisation reaches 1 per μm at 3.27 eV, and at 3.96 eV all of them do, a spread of 0.69 eV. The first polarisation lies nearly perpendicular to the ab plane and the last at 13° from a, 86° apart.", "Up to 10 eV, the mean ε₂, smoothed by 0.1 eV, has peaks of 6.6 at 3.4 eV, 2.5 at 4.3 eV and 4.6 at 6.0 eV.", "The remaining notes are on the crystal's structure and ground state.", "Its volume ends 8% smaller than in the measured structure from which it began. The calculation leaves out thermal and zero-point expansion."]}, "run_times": {"this_property": ["HSE06 single point with band energies (80 atoms, 12 k-points, bands at 8 k-points): 96 s on 32 vCPUs (Intel Xeon).", "r²SCAN+rVV10 single point with independent-particle optics (80 atoms, 24 k-points, 12-point k-mesh for the optics, 314 bands, k·p interpolation between the k-points): 76 s on 16 vCPUs (Intel Xeon).", "r²SCAN+rVV10 single point with independent-particle optics (80 atoms, 24 k-points, 1 k-point for the optics, 112 empty bands): 63 s on 16 vCPUs (Intel Xeon).", "Together these used 88 vCPU-minutes."]}}